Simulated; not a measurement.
{"material": "amorphous Si₈₈Ti₁₂ oxide", "family": "silicate glasses and oxynitrides", "design": {"base": "Si", "second": "Ti", "second_percent": 12, "third": null, "third_percent": 0, "fourth": null, "fourth_percent": 0, "nitrogen": 0}, "nominal_atomic_percent": {"O": 66.67, "Si": 29.33, "Ti": 4.0}, "method": "One cell of this glass, which learned potentials quenched from the melt and DFT then relaxed. One cell's values scatter about the glass's. Springs kept the hot anions from pairing. So fast a quench leaves more disorder than a real glass has, and the composition may really crystallise or unmix. VASP then calculated the cells in r²SCAN+rVV10 at one k-point, without spin. A cell counts as relaxed if no force is over 0.15 eV/Å. A learned potential proposes how the ions follow a strain or a field, and directions in which it slides are pinned. That can leave one cell's modulus a fifth too high. The moduli are Voigt's averages, an upper bound. Neighbours are counted within 1.32 times the cation's usual distance to its three nearest anions, and their means are over the cations. The mean bond length averages each kind of bond's median. The formation energy is from the elements' crystals and molecules, whose runs had their own cutoff and k-meshes, with no correction. The electrons' responses are plain r²SCAN's. The spectrum is of independent electrons on a finer mesh, with the empty bands raised by HSE06's shift. Tauc's line is fitted where α is 30,000 to 100,000 per cm, and no gap is given where it ends well below the cells' lowest transitions. The index is at 633 nm, from ε∞ in a finite field, with that spectrum's dispersion.", "check_against_measurements": {"summary": "Against measurements on dense films and bulk glasses of oxides and oxynitrides, this method's mean error, and its root-mean-square error in a change, were: density 1% low and 5% (45 cases); Young's modulus 18% low and 21% (29 cases); index 1% high and 3% (34 cases); dielectric constant κ 3% low and 37% (76 cases); Tauc gap 13% low and 23% (31 cases, and 1 with no value). Over amorphous materials of all sorts, they were 1% high and 2% for 50 bond lengths, and 1% high and 13% for 53 coordination numbers. No formation energy or thermal conductivity was compared.", "properties": {"density": {"bar": "met", "least_change_taken_as_resolved": "12%"}, "Young's modulus": {"bar": "missed, with an error in a change of 21% (23% among films), against a bar of 11% and 64% for predicting no change", "least_change_taken_as_resolved": "26%"}, "refractive index": {"bar": "missed, with an error in a change of 4.1% among films, against a bar of 3.5% and 19% for predicting no change", "least_change_taken_as_resolved": "7%"}, "dielectric constant κ": {"bar": "missed, with an error in a change of 37% (45% among films), against a bar of 15% and 90% for predicting no change", "least_change_taken_as_resolved": "57%"}, "Tauc gap": {"bar": "missed, with an error in a change of 23%, against a bar of 9% and 39% for predicting no change", "least_change_taken_as_resolved": "26%"}, "mean bond length": {"bar": "missed, with an error in a change of 2.7% among films, against a bar of 2% and 22% for predicting no change", "least_change_taken_as_resolved": "4%"}, "mean coordination number": {"bar": "missed, with an error in a change of 13% (15% among films), against a bar of 10% and 69% for predicting no change", "least_change_taken_as_resolved": "17%"}}}, "atoms_in_the_cell": {"O": 66, "Si": 29, "Ti": 4}, "density_g_per_cm3": 2.466, "youngs_modulus_gpa": 73.855, "mean_coordination": 4.121, "mean_bond_length_angstrom": 1.651, "formation_energy_ev_per_atom": -3.004, "bulk_modulus_gpa": 45.898, "shear_modulus_gpa": 29.978, "failures": [], "structure_from_the_learned_potential": {"cubic_cell_side_angstrom": 11.195, "positions_angstrom": {"O": [[9.447, 9.688, 9.126], [4.227, 10.609, 4.041], [3.877, 10.634, 6.652], [10.638, 4.392, 6.674], [8.692, 0.763, 9.765], [8.775, 2.005, 2.96], [0.598, 8.597, 9.207], [11.126, 4.729, 1.185], [10.499, 9.156, 6.878], [1.773, 4.303, 5.161], [8.091, 5.58, 5.929], [5.878, 0.38, 2.14], [7.352, 4.232, 3.861], [6.939, 7.342, 9.389], [2.731, 10.11, 8.954], [4.941, 8.769, 8.188], [6.416, 9.379, 3.515], [7.908, 5.252, 0.187], [5.573, 5.082, 1.323], [2.628, 8.353, 7.008], [7.45, 6.927, 3.623], [8.037, 0.008, 7.31], [6.275, 3.882, 10.059], [8.672, 8.903, 4.848], [2.696, 6.744, 4.896], [1.788, 10.85, 5.068], [8.382, 4.957, 8.663], [2.954, 2.489, 9.679], [1.304, 10.462, 2.471], [5.105, 8.493, 10.763], [4.337, 9.419, 1.807], [7.332, 2.606, 7.964], [9.706, 7.104, 8.424], [8.74, 2.59, 5.44], [0.026, 9.079, 4.354], [6.008, 4.808, 7.64], [3.344, 4.999, 2.973], [10.266, 0.186, 1.321], [4.567, 3.787, 5.696], [5.707, 5.969, 5.196], [0.793, 10.612, 10.894], [0.865, 5.866, 3.296], [10.203, 2.435, 11.19], [2.496, 8.741, 11.162], [8.526, 8.806, 2.15], [9.9, 4.354, 3.663], [6.105, 1.629, 5.53], [10.682, 0.437, 3.886], [4.363, 2.006, 0.749], [1.775, 2.38, 0.772], [0.424, 1.481, 9.127], [3.915, 6.038, 7.094], [0.008, 2.506, 2.227], [3.729, 6.913, 1.249], [6.769, 2.819, 1.218], [10.262, 6.933, 5.7], [6.868, 10.007, 9.416], [9.821, 6.611, 2.334], [1.62, 3.364, 7.645], [3.324, 4.425, 0.348], [10.989, 8.745, 1.258], [9.239, 7.538, 11.074], [3.485, 1.6, 5.184], [1.368, 6.016, 7.105], [5.058, 2.579, 3.285], [0.757, 3.828, 10.224]], "Si": [[7.172, 5.685, 4.592], [1.418, 2.813, 9.158], [7.761, 8.51, 3.552], [5.051, 5.137, 6.418], [4.832, 2.432, 4.883], [3.566, 9.471, 7.706], [6.649, 4.244, 0.42], [7.004, 4.041, 8.618], [10.149, 8.515, 5.424], [3.928, 8.386, 0.655], [0.347, 3.244, 0.649], [5.976, 8.654, 9.429], [5.237, 10.257, 2.849], [5.542, 1.949, 1.864], [0.291, 10.251, 1.24], [3.982, 5.343, 1.5], [1.068, 4.471, 6.626], [10.389, 8.599, 8.397], [10.219, 1.341, 2.599], [1.678, 9.492, 10.001], [2.203, 5.44, 4.051], [9.627, 7.884, 1.397], [8.205, 10.715, 8.845], [8.702, 3.3, 3.968], [0.667, 10.517, 3.988], [10.715, 5.304, 2.624], [3.149, 2.825, 0.068], [2.641, 6.83, 6.516], [3.349, 0.01, 5.237]], "Ti": [[8.361, 6.399, 9.989], [7.618, 1.627, 6.504], [9.537, 5.781, 6.937], [10.391, 0.932, 10.368]]}}, "structure_relaxed_by_dft": {"cubic_cell_side_angstrom": 11.156, "positions_angstrom": {"O": [[9.484, 9.733, 9.109], [4.18, 10.615, 4.012], [3.866, 10.604, 6.623], [10.581, 4.336, 6.669], [8.585, 0.785, 9.746], [8.71, 2.014, 2.938], [0.62, 8.541, 9.233], [11.095, 4.715, 1.148], [10.535, 9.124, 6.88], [1.728, 4.264, 5.116], [8.074, 5.561, 5.916], [5.89, 0.348, 2.137], [7.295, 4.238, 3.85], [6.875, 7.24, 9.305], [2.717, 10.097, 8.919], [4.897, 8.713, 8.151], [6.406, 9.38, 3.616], [7.915, 5.221, 0.189], [5.563, 5.054, 1.313], [2.583, 8.325, 6.98], [7.459, 6.931, 3.617], [8.034, 11.145, 7.254], [6.264, 3.876, 10.012], [8.665, 8.88, 4.91], [2.688, 6.691, 4.891], [1.757, 10.844, 5.07], [8.376, 4.939, 8.625], [2.927, 2.39, 9.634], [1.299, 10.455, 2.463], [5.107, 8.442, 10.733], [4.382, 9.309, 1.856], [7.351, 2.578, 7.934], [9.665, 7.106, 8.422], [8.727, 2.601, 5.416], [0.042, 9.036, 4.333], [5.997, 4.756, 7.585], [3.329, 4.956, 2.953], [10.209, 0.2, 1.306], [4.54, 3.838, 5.604], [5.696, 6.025, 5.201], [0.802, 10.616, 10.853], [0.861, 5.863, 3.26], [10.145, 2.432, 11.133], [2.517, 8.768, 0.009], [8.522, 8.856, 2.211], [9.84, 4.373, 3.618], [6.085, 1.66, 5.502], [10.609, 0.432, 3.875], [4.355, 1.93, 0.726], [1.756, 2.328, 0.77], [0.375, 1.44, 9.062], [3.901, 6.025, 7.104], [11.146, 2.506, 2.222], [3.69, 6.849, 1.205], [6.757, 2.788, 1.197], [10.265, 6.891, 5.702], [6.873, 9.903, 9.351], [9.78, 6.615, 2.275], [1.623, 3.306, 7.595], [3.327, 4.346, 0.335], [10.944, 8.743, 1.216], [9.078, 7.621, 11.044], [3.459, 1.634, 5.189], [1.356, 5.954, 7.094], [5.027, 2.555, 3.245], [0.776, 3.784, 10.168]], "Si": [[7.149, 5.695, 4.586], [1.401, 2.744, 9.099], [7.757, 8.521, 3.607], [5.032, 5.148, 6.39], [4.807, 2.451, 4.848], [3.536, 9.438, 7.669], [6.645, 4.221, 0.416], [7.003, 4.018, 8.572], [10.156, 8.475, 5.436], [3.938, 8.335, 0.67], [0.343, 3.22, 0.631], [5.946, 8.578, 9.376], [5.235, 10.211, 2.879], [5.536, 1.907, 1.84], [0.291, 10.248, 1.229], [3.964, 5.289, 1.479], [1.049, 4.415, 6.592], [10.384, 8.585, 8.402], [10.154, 1.344, 2.59], [1.69, 9.481, 9.99], [2.185, 5.405, 4.022], [9.563, 7.92, 1.392], [8.176, 10.684, 8.803], [8.654, 3.314, 3.946], [0.653, 10.491, 3.979], [10.671, 5.31, 2.579], [3.136, 2.749, 0.056], [2.616, 6.793, 6.511], [3.32, 0.042, 5.226]], "Ti": [[8.327, 6.389, 9.959], [7.611, 1.617, 6.461], [9.512, 5.751, 6.936], [10.301, 0.921, 10.315]]}}, "run_times": ["melt and quench on the learned potential PET-MAD-S 1.6 (with VASP's single points, to correct its pressure), 6 runs (99 atoms): 4,666 to 8,478 s each on 4 vCPUs (AMD EPYC).", "r²SCAN+rVV10 relaxation in VASP, 6 runs (99 atoms): 265 to 2,709 s each on 16 vCPUs (AMD EPYC, Intel Xeon).", "r²SCAN response to a field in VASP, 4 runs (99 atoms): 759 to 1,898 s each on 16 vCPUs (AMD EPYC, Intel Xeon).", "r²SCAN response to a field in VASP (again, by damped steps, as the Born charges had missed their sum rule), 4 runs (99 atoms): 1,557 to 2,260 s each on 16 vCPUs (AMD EPYC, Intel Xeon).", "r²SCAN+rVV10 force constants in VASP, 4 runs (99 atoms): 568 to 784 s each on 16 vCPUs (AMD EPYC, Intel Xeon).", "r²SCAN+rVV10 elastic constants in VASP, 6 runs (99 atoms): 838 to 3,822 s each on 16 vCPUs (AMD EPYC, Intel Xeon).", "HSE06 levels in VASP, 4 runs (99 atoms): 162 to 326 s each on 16 vCPUs (AMD EPYC, Intel Xeon).", "r²SCAN optical spectrum in VASP, 4 runs (99 atoms): 366 to 592 s each on 16 vCPUs (AMD EPYC, Intel Xeon)."]}